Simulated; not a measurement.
{"series": "Responses to fields and strains: ZrO2 with n Lu on cation sites and n Nb on cation sites, in a cell of 32 formula units, stress-free", "what_changes": "the number n", "about": "These values are gathered from the members' own records, and the series may have further members that aren't given here. A pair of members is compared in the methods that have both. The methods disagree on it if two put it in opposite orders, each by more than any stated margin, and it's otherwise too close to tell if one is within that margin. Signs are counted likewise. A percentage is null where the mean size is within the margin. Agreement between methods doesn't show that they're right.", "quantities": [{"quantity": "the polar phase's mean static permittivity", "methods_and_checks": ["DFT, for one domain at 0 K, from structures that the learned potential PET-MAD proposed. Each functional has its own relaxations. Against measurements, the static permittivity of stress-free cells in r²SCAN+rVV10 had errors of −31 to +145% (8 values) in HfO2 and its alloys and −11 to +27% (6 values) in ZrO2 and its alloys."], "members": [{"member": "n = 0 (Zr32O64)", "r²SCAN+rVV10": 25.0, "r²SCAN": 25.8, "PBEsol": 26.4, "LDA": 24.5, "HSE06": 24.8}, {"member": "n = 1 (Zr30LuNbO64)", "r²SCAN+rVV10": 25.3, "r²SCAN": 26.2, "PBEsol": 26.7, "LDA": 24.8, "HSE06": 25.2}, {"member": "n = 2 (Zr28Lu2Nb2O64)", "r²SCAN+rVV10": 25.7, "r²SCAN": 26.6, "PBEsol": 27.0, "LDA": 25.1, "HSE06": 25.6}, {"member": "n = 4 (Zr24Lu4Nb4O64)", "r²SCAN+rVV10": 26.4, "r²SCAN": 27.6, "PBEsol": 27.8, "LDA": 25.6, "HSE06": 27.1}], "agreement": {"margin": 0.3, "all methods": {"on_each_member's_sign": {"agree": 4, "disagree": 0}, "on_each_pair's_order": {"agree": 4, "disagree": 0, "too_close_to_tell": 2}}, "r²SCAN against r²SCAN+rVV10": {"on_each_member's_sign": {"agree": 4, "disagree": 0}, "on_each_pair's_order": {"agree": 5, "disagree": 0, "too_close_to_tell": 1}, "mean_difference": 0.95, "mean_absolute_difference_as_percent_of_the_mean_size": 3.7, "mean_absolute_difference_in_changes_between_members_as_percent_of_their_mean_size": 26.1}, "PBEsol against r²SCAN+rVV10": {"on_each_member's_sign": {"agree": 4, "disagree": 0}, "on_each_pair's_order": {"agree": 4, "disagree": 0, "too_close_to_tell": 2}, "mean_difference": 1.38, "mean_absolute_difference_as_percent_of_the_mean_size": 5.4, "mean_absolute_difference_in_changes_between_members_as_percent_of_their_mean_size": 6.5}, "LDA against r²SCAN+rVV10": {"on_each_member's_sign": {"agree": 4, "disagree": 0}, "on_each_pair's_order": {"agree": 4, "disagree": 0, "too_close_to_tell": 2}, "mean_difference": -0.6, "mean_absolute_difference_as_percent_of_the_mean_size": 2.3, "mean_absolute_difference_in_changes_between_members_as_percent_of_their_mean_size": 21.7}, "HSE06 against r²SCAN+rVV10": {"on_each_member's_sign": {"agree": 4, "disagree": 0}, "on_each_pair's_order": {"agree": 5, "disagree": 0, "too_close_to_tell": 1}, "mean_difference": 0.075, "mean_absolute_difference_as_percent_of_the_mean_size": 1.1, "mean_absolute_difference_in_changes_between_members_as_percent_of_their_mean_size": 58.7}}}, {"quantity": "the polar phase's e33, in C/m²", "methods_and_checks": ["DFT, for one domain at 0 K, from structures that the learned potential PET-MAD proposed. Each functional has its own relaxations. Signs are for an axis along the polarisation, as counted from the fluorite structure. This quantity wasn't checked against measurements in HfO2 or ZrO2."], "members": [{"member": "n = 0 (Zr32O64)", "r²SCAN+rVV10": -1.66, "r²SCAN": -1.48, "PBEsol": -1.56, "LDA": -1.78, "HSE06": -1.41}, {"member": "n = 1 (Zr30LuNbO64)", "r²SCAN+rVV10": -1.67, "r²SCAN": -1.51, "PBEsol": -1.55, "LDA": -1.76, "HSE06": -1.44}, {"member": "n = 2 (Zr28Lu2Nb2O64)", "r²SCAN+rVV10": -1.67, "r²SCAN": -1.52, "PBEsol": -1.55, "LDA": -1.75, "HSE06": -1.45}, {"member": "n = 4 (Zr24Lu4Nb4O64)", "r²SCAN+rVV10": -1.78, "r²SCAN": -1.71, "PBEsol": -1.62, "LDA": -1.78, "HSE06": -1.77}], "agreement": {"margin": 0.015, "all methods": {"on_each_member's_sign": {"agree": 4, "disagree": 0}, "on_each_pair's_order": {"agree": 2, "disagree": 2, "too_close_to_tell": 2}}, "r²SCAN against r²SCAN+rVV10": {"on_each_member's_sign": {"agree": 4, "disagree": 0}, "on_each_pair's_order": {"agree": 3, "disagree": 0, "too_close_to_tell": 3}, "mean_difference": 0.14, "mean_absolute_difference_as_percent_of_the_mean_size": 8.3, "mean_absolute_difference_in_changes_between_members_as_percent_of_their_mean_size": 94.4}, "PBEsol against r²SCAN+rVV10": {"on_each_member's_sign": {"agree": 4, "disagree": 0}, "on_each_pair's_order": {"agree": 3, "disagree": 0, "too_close_to_tell": 3}, "mean_difference": 0.125, "mean_absolute_difference_as_percent_of_the_mean_size": 7.4, "mean_absolute_difference_in_changes_between_members_as_percent_of_their_mean_size": 50.0}, "LDA against r²SCAN+rVV10": {"on_each_member's_sign": {"agree": 4, "disagree": 0}, "on_each_pair's_order": {"agree": 2, "disagree": 0, "too_close_to_tell": 4}, "mean_difference": -0.0725, "mean_absolute_difference_as_percent_of_the_mean_size": 4.3, "mean_absolute_difference_in_changes_between_members_as_percent_of_their_mean_size": 102.8}, "HSE06 against r²SCAN+rVV10": {"on_each_member's_sign": {"agree": 4, "disagree": 0}, "on_each_pair's_order": {"agree": 3, "disagree": 0, "too_close_to_tell": 3}, "mean_difference": 0.177, "mean_absolute_difference_as_percent_of_the_mean_size": 10.5, "mean_absolute_difference_in_changes_between_members_as_percent_of_their_mean_size": 202.8}}}, {"quantity": "the polar phase's d33 with its plane clamped, in pm/V", "methods_and_checks": ["DFT, for one domain at 0 K, from structures that the learned potential PET-MAD proposed. Each functional has its own relaxations. Signs are for an axis along the polarisation, as counted from the fluorite structure. This quantity wasn't checked against measurements in HfO2 or ZrO2."], "members": [{"member": "n = 0 (Zr32O64)", "r²SCAN+rVV10": -4.43, "r²SCAN": -3.9, "PBEsol": -4.29, "LDA": -4.76, "HSE06": -3.56}, {"member": "n = 1 (Zr30LuNbO64)", "r²SCAN+rVV10": -4.5, "r²SCAN": -4.01, "PBEsol": -4.33, "LDA": -4.77, "HSE06": -3.69}, {"member": "n = 2 (Zr28Lu2Nb2O64)", "r²SCAN+rVV10": -4.55, "r²SCAN": -4.08, "PBEsol": -4.36, "LDA": -4.77, "HSE06": -3.76}, {"member": "n = 4 (Zr24Lu4Nb4O64)", "r²SCAN+rVV10": -5.02, "r²SCAN": -4.8, "PBEsol": -4.71, "LDA": -4.99, "HSE06": -4.9}], "agreement": {"margin": 0.05, "all methods": {"on_each_member's_sign": {"agree": 4, "disagree": 0}, "on_each_pair's_order": {"agree": 3, "disagree": 0, "too_close_to_tell": 3}}, "r²SCAN against r²SCAN+rVV10": {"on_each_member's_sign": {"agree": 4, "disagree": 0}, "on_each_pair's_order": {"agree": 5, "disagree": 0, "too_close_to_tell": 1}, "mean_difference": 0.427, "mean_absolute_difference_as_percent_of_the_mean_size": 9.2, "mean_absolute_difference_in_changes_between_members_as_percent_of_their_mean_size": 52.2}, "PBEsol against r²SCAN+rVV10": {"on_each_member's_sign": {"agree": 4, "disagree": 0}, "on_each_pair's_order": {"agree": 4, "disagree": 0, "too_close_to_tell": 2}, "mean_difference": 0.202, "mean_absolute_difference_as_percent_of_the_mean_size": 4.4, "mean_absolute_difference_in_changes_between_members_as_percent_of_their_mean_size": 29.1}, "LDA against r²SCAN+rVV10": {"on_each_member's_sign": {"agree": 4, "disagree": 0}, "on_each_pair's_order": {"agree": 3, "disagree": 0, "too_close_to_tell": 3}, "mean_difference": -0.198, "mean_absolute_difference_as_percent_of_the_mean_size": 4.6, "mean_absolute_difference_in_changes_between_members_as_percent_of_their_mean_size": 62.1}, "HSE06 against r²SCAN+rVV10": {"on_each_member's_sign": {"agree": 4, "disagree": 0}, "on_each_pair's_order": {"agree": 5, "disagree": 0, "too_close_to_tell": 1}, "mean_difference": 0.647, "mean_absolute_difference_as_percent_of_the_mean_size": 14.0, "mean_absolute_difference_in_changes_between_members_as_percent_of_their_mean_size": 124.7}}}, {"quantity": "the tetragonal phase's mean static permittivity", "methods_and_checks": ["DFT, for one domain at 0 K, from structures that the learned potential PET-MAD proposed. Each functional has its own relaxations. Against measurements, the static permittivity of stress-free cells in r²SCAN+rVV10 had errors of −31 to +145% (8 values) in HfO2 and its alloys and −11 to +27% (6 values) in ZrO2 and its alloys."], "members": [{"member": "n = 0 (Zr32O64)", "r²SCAN+rVV10": 48.7, "r²SCAN": 56.8, "PBEsol": 51.5, "LDA": 40.2, "HSE06": 52.3}, {"member": "n = 1 (Zr30LuNbO64)", "r²SCAN+rVV10": 48.4, "r²SCAN": 56.1, "PBEsol": 51.7, "LDA": 39.9, "HSE06": 52.4}, {"member": "n = 2 (Zr28Lu2Nb2O64)", "r²SCAN+rVV10": 45.3, "r²SCAN": 50.8, "PBEsol": 48.4, "LDA": 38.6, "HSE06": 47.7}, {"member": "n = 4 (Zr24Lu4Nb4O64)", "r²SCAN+rVV10": 36.5, "r²SCAN": 38.6, "PBEsol": 39.6, "LDA": 36.1, "HSE06": 37.0}], "agreement": {"margin": 0.4, "all methods": {"on_each_member's_sign": {"agree": 4, "disagree": 0}, "on_each_pair's_order": {"agree": 5, "disagree": 0, "too_close_to_tell": 1}}, "r²SCAN against r²SCAN+rVV10": {"on_each_member's_sign": {"agree": 4, "disagree": 0}, "on_each_pair's_order": {"agree": 5, "disagree": 0, "too_close_to_tell": 1}, "mean_difference": 5.85, "mean_absolute_difference_as_percent_of_the_mean_size": 13.1, "mean_absolute_difference_in_changes_between_members_as_percent_of_their_mean_size": 50.9}, "PBEsol against r²SCAN+rVV10": {"on_each_member's_sign": {"agree": 4, "disagree": 0}, "on_each_pair's_order": {"agree": 5, "disagree": 0, "too_close_to_tell": 1}, "mean_difference": 3.08, "mean_absolute_difference_as_percent_of_the_mean_size": 6.9, "mean_absolute_difference_in_changes_between_members_as_percent_of_their_mean_size": 3.8}, "LDA against r²SCAN+rVV10": {"on_each_member's_sign": {"agree": 4, "disagree": 0}, "on_each_pair's_order": {"agree": 5, "disagree": 0, "too_close_to_tell": 1}, "mean_difference": -6.02, "mean_absolute_difference_as_percent_of_the_mean_size": 13.5, "mean_absolute_difference_in_changes_between_members_as_percent_of_their_mean_size": 65.7}, "HSE06 against r²SCAN+rVV10": {"on_each_member's_sign": {"agree": 4, "disagree": 0}, "on_each_pair's_order": {"agree": 5, "disagree": 0, "too_close_to_tell": 1}, "mean_difference": 2.62, "mean_absolute_difference_as_percent_of_the_mean_size": 5.9, "mean_absolute_difference_in_changes_between_members_as_percent_of_their_mean_size": 29.5}}}, {"quantity": "the monoclinic phase's mean static permittivity", "methods_and_checks": ["DFT, for one domain at 0 K, from structures that the learned potential PET-MAD proposed. Each functional has its own relaxations. Against measurements, the static permittivity of stress-free cells in r²SCAN+rVV10 had errors of −31 to +145% (8 values) in HfO2 and its alloys and −11 to +27% (6 values) in ZrO2 and its alloys."], "members": [{"member": "n = 0 (Zr32O64)", "r²SCAN+rVV10": 19.8, "r²SCAN": 20.1, "PBEsol": 20.6, "LDA": 19.5, "HSE06": 19.2}, {"member": "n = 1 (Zr30LuNbO64)", "r²SCAN+rVV10": 20.1, "r²SCAN": 20.4, "PBEsol": 20.9, "LDA": 19.8, "HSE06": 19.6}, {"member": "n = 2 (Zr28Lu2Nb2O64)", "r²SCAN+rVV10": 20.5, "r²SCAN": 20.8, "PBEsol": 21.3, "LDA": 20.1, "HSE06": 20.0}, {"member": "n = 4 (Zr24Lu4Nb4O64)", "r²SCAN+rVV10": 21.0, "r²SCAN": 21.2, "PBEsol": 21.8, "LDA": 20.6, "HSE06": 20.4}], "agreement": {"margin": 0.2, "all methods": {"on_each_member's_sign": {"agree": 4, "disagree": 0}, "on_each_pair's_order": {"agree": 6, "disagree": 0}}, "r²SCAN against r²SCAN+rVV10": {"on_each_member's_sign": {"agree": 4, "disagree": 0}, "on_each_pair's_order": {"agree": 6, "disagree": 0}, "mean_difference": 0.275, "mean_absolute_difference_as_percent_of_the_mean_size": 1.4, "mean_absolute_difference_in_changes_between_members_as_percent_of_their_mean_size": 7.5}, "PBEsol against r²SCAN+rVV10": {"on_each_member's_sign": {"agree": 4, "disagree": 0}, "on_each_pair's_order": {"agree": 6, "disagree": 0}, "mean_difference": 0.8, "mean_absolute_difference_as_percent_of_the_mean_size": 3.9, "mean_absolute_difference_in_changes_between_members_as_percent_of_their_mean_size": 0.0}, "LDA against r²SCAN+rVV10": {"on_each_member's_sign": {"agree": 4, "disagree": 0}, "on_each_pair's_order": {"agree": 6, "disagree": 0}, "mean_difference": -0.35, "mean_absolute_difference_as_percent_of_the_mean_size": 1.7, "mean_absolute_difference_in_changes_between_members_as_percent_of_their_mean_size": 10.0}, "HSE06 against r²SCAN+rVV10": {"on_each_member's_sign": {"agree": 4, "disagree": 0}, "on_each_pair's_order": {"agree": 6, "disagree": 0}, "mean_difference": -0.55, "mean_absolute_difference_as_percent_of_the_mean_size": 2.7, "mean_absolute_difference_in_changes_between_members_as_percent_of_their_mean_size": 10.0}}}]}